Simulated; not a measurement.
{"formula": "Sr2Cu4Zn5", "space_group": "C2/m", "property": "electric field gradients and quadrupole couplings", "method": {"name": "r²SCAN", "program": "dft", "known_error": "In our tests on 74 crystals, 83 quadrupole couplings of various elements lay typically 10% from the measured ones, and within 25% four times in five, though small ones can be far off."}, "notes": ["The gradients are for atoms at rest. Vzz is the tensor's principal value of largest size. A coupling is the size of eQVzz/h, for the isotope's tabulated quadrupole moment Q (Stone, IAEA, INDC(NDS)-0833, 2021). A site's number counts its element's sites in the structure's order."], "caution": "Some of these results are doubtful; see the notes after them.", "values": {"sites": {"Sr": {"Vzz_1e21_V_per_m2": 3.98, "asymmetry": 0.22, "isotope": "87Sr", "quadrupole_coupling_size_MHz": 29.3, "highest_NQR_line_MHz": 4.87}, "Cu1": {"Vzz_1e21_V_per_m2": -2.53, "asymmetry": 0.33, "Vzz_axis": "at 21° to its shortest bond (to Cu)", "isotope": "63Cu", "quadrupole_coupling_size_MHz": 13.5, "highest_NQR_line_MHz": 6.85}, "Cu2": {"Vzz_1e21_V_per_m2": -3.85, "asymmetry": 0.57, "Vzz_axis": "towards a neighbouring Cu", "isotope": "63Cu", "quadrupole_coupling_size_MHz": 20.5, "highest_NQR_line_MHz": 10.8}, "Zn1": {"Vzz_1e21_V_per_m2": -4.92, "asymmetry": 0.31, "isotope": "67Zn", "quadrupole_coupling_size_MHz": 14.5, "highest_NQR_line_MHz": 4.28}, "Zn2": {"Vzz_1e21_V_per_m2": -5.21, "asymmetry": 0.95, "isotope": "67Zn", "quadrupole_coupling_size_MHz": 15.4, "highest_NQR_line_MHz": 4.09}}}, "structure": {"cell": {"a": 12.544, "b": 5.291, "c": 7.932, "beta": 127.4}, "sites": [["Sr", "4i", 0.276, 0, 0.7102], ["Cu", "4i", 0.228, 0, 0.0614], ["Cu", "4i", 0.3869, 0, 0.4397], ["Zn", "2a", 0, 0, 0], ["Zn", "8j", 0.0464, 0.2515, 0.7624]], "relaxed_in": "r²SCAN", "starting_structure": "a calculated one from the Alexandria database"}, "ground_state": {"method": "r²SCAN", "program": "dft", "energy_above_hull_meV_per_atom": 92, "magnetic_order": "none"}, "notes_on_the_results": {"notes": ["By Löwdin's projections, Cu1's d orbitals hold 9.80 electrons, and dxy + dx²−y² − (dxz + dyz)/2 − dz² is +0.03, with z along the axis of Vzz; Cu2's d orbitals hold 9.81 electrons, and dxy + dx²−y² − (dxz + dyz)/2 − dz² is +0.02, with z along the axis of Vzz. These counts move charge from anions to cations, so they compare only between sites with like neighbours, and to about 0.03 electron. A positive imbalance makes Vzz more positive, but uneven p orbitals, which aren't counted, often outweigh it.", "At Sr, Zn1 and Zn2, a coarser mesh of k-points may change the gradient by up to a quarter, or by 0.04 × 10²¹ V/m² where it is small.", "Where the asymmetry is near 1, Vzz's sign and axis say little."]}, "run_times": {"this_property": ["r²SCAN single point with electric field gradients, 2 runs (11 atoms): 15 s (480 k-points) and 38 s (980 k-points) on 16 vCPUs (AMD EPYC).", "r²SCAN single point (11 atoms, 480 k-points): 18 s on 16 vCPUs (AMD EPYC).", "Together these used 19 vCPU-minutes."]}}